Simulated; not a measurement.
{"formula": "C10H10O4", "space_group": "P-1", "property": "electric field gradients and quadrupole couplings", "method": {"name": "r²SCAN+rVV10", "program": "dft", "known_error": "In our tests on 74 crystals, 83 quadrupole couplings of various elements lay typically 10% from the measured ones, and within 25% four times in five, though small ones can be far off."}, "notes": ["The gradients are for atoms at rest. Vzz is the tensor's principal value of largest size. A coupling is the size of eQVzz/h, for the isotope's tabulated quadrupole moment Q (Stone, IAEA, INDC(NDS)-0833, 2021). A site's number counts its element's sites in the structure's order.", "Our tests had no ²H. Where water or a CH₃, NH₃ or NH₄ group turns, a measured coupling is an average, and can be far smaller.", "The remaining notes are on the crystal's structure and ground state.", "In a crystal of molecules, the gap in r²SCAN+rVV10 was typically 35 to 45% narrower than by G₀W₀ in our tests."], "caution": "Some of these results are doubtful; see the notes after them.", "structure": {"cell": {"a": 6.771, "b": 8.151, "c": 8.335, "alpha": 77.99, "beta": 88.75, "gamma": 88.37}, "sites": [["C", "2i", 0.0394, 0.2471, 0.4651], ["C", "2i", 0.0814, 0.8259, 0.8964], ["C", "2i", 0.1201, 0.6728, 0.824], ["C", "2i", 0.1507, 0.7085, 0.6375], ["C", "2i", 0.1917, 0.3686, 0.4114], ["C", "2i", 0.2903, 0.565, 0.9122], ["C", "2i", 0.2975, 0.396, 0.8816], ["C", "2i", 0.3136, 0.4732, 0.3631], ["C", "2i", 0.3074, 0.2558, 0.8563], ["C", "2i", 0.304, 0.8392, 0.5793], ["H", "2i", -0.0166, 0.602, 0.8493], ["H", "2i", 0.0011, 0.2437, 0.5939], ["H", "2i", 0.083, 0.9757, 0.1239], ["H", "2i", 0.0953, 0.1226, 0.4553], ["H", "2i", 0.2103, 0.5924, 0.6061], ["H", "2i", 0.2754, 0.5605, 0.0439], ["H", "2i", 0.3175, 0.1304, 0.8369], ["H", "2i", 0.4194, 0.5685, 0.3225], ["H", "2i", 0.4302, 0.627, 0.8742], ["H", "2i", 0.4501, 0.9472, 0.3893], ["O", "2i", 0.0435, 0.0653, 0.1878], ["O", "2i", 0.1534, 0.8405, 0.0265], ["O", "2i", 0.3466, 0.8593, 0.4225], ["O", "2i", 0.3801, 0.9191, 0.671]], "relaxed_in": "r²SCAN+rVV10", "starting_structure": "a measured one from the Crystallography Open Database"}, "values": {"sites": {"C1": {"Vzz_1e21_V_per_m2": 1.55, "asymmetry": 0.92}, "C2": {"Vzz_1e21_V_per_m2": 4.06, "asymmetry": 0.75}, "C3": {"Vzz_1e21_V_per_m2": -0.85, "asymmetry": 0.37}, "C4": {"Vzz_1e21_V_per_m2": -1.29, "asymmetry": 0.28}, "C5": {"Vzz_1e21_V_per_m2": -2.58, "asymmetry": 0.07}, "C6": {"Vzz_1e21_V_per_m2": 1.47, "asymmetry": 0.77}, "C7": {"Vzz_1e21_V_per_m2": -2.53, "asymmetry": 0.1}, "C8": {"Vzz_1e21_V_per_m2": -2.51, "asymmetry": 0.15}, "C9": {"Vzz_1e21_V_per_m2": -2.32, "asymmetry": 0.09}, "C10": {"Vzz_1e21_V_per_m2": 4.06, "asymmetry": 0.78}, "H1": {"Vzz_1e21_V_per_m2": 2.6, "asymmetry": 0.01, "isotope": "2H", "quadrupole_coupling_size_MHz": 0.18, "highest_NQR_line_MHz": 0.136}, "H2": {"Vzz_1e21_V_per_m2": 2.68, "asymmetry": 0.03, "isotope": "2H", "quadrupole_coupling_size_MHz": 0.185, "highest_NQR_line_MHz": 0.14}, "H3": {"Vzz_1e21_V_per_m2": 2.18, "asymmetry": 0.16, "isotope": "2H", "quadrupole_coupling_size_MHz": 0.151, "highest_NQR_line_MHz": 0.119}, "H4": {"Vzz_1e21_V_per_m2": 2.76, "asymmetry": 0.05, "isotope": "2H", "quadrupole_coupling_size_MHz": 0.191, "highest_NQR_line_MHz": 0.146}, "H5": {"Vzz_1e21_V_per_m2": 2.52, "asymmetry": 0.01, "isotope": "2H", "quadrupole_coupling_size_MHz": 0.174, "highest_NQR_line_MHz": 0.131}, "H6": {"Vzz_1e21_V_per_m2": 2.67, "asymmetry": 0.02, "isotope": "2H", "quadrupole_coupling_size_MHz": 0.185, "highest_NQR_line_MHz": 0.14}, "H7": {"Vzz_1e21_V_per_m2": 3.15, "asymmetry": 0.01, "isotope": "2H", "quadrupole_coupling_size_MHz": 0.218, "highest_NQR_line_MHz": 0.164}, "H8": {"Vzz_1e21_V_per_m2": 3.05, "asymmetry": 0.0, "isotope": "2H", "quadrupole_coupling_size_MHz": 0.211, "highest_NQR_line_MHz": 0.158}, "H9": {"Vzz_1e21_V_per_m2": 2.64, "asymmetry": 0.04, "isotope": "2H", "quadrupole_coupling_size_MHz": 0.182, "highest_NQR_line_MHz": 0.139}, "H10": {"Vzz_1e21_V_per_m2": 2.39, "asymmetry": 0.15, "isotope": "2H", "quadrupole_coupling_size_MHz": 0.165, "highest_NQR_line_MHz": 0.13}, "O1": {"Vzz_1e21_V_per_m2": 12.4, "asymmetry": 0.21, "Vzz_axis": "at 46° to the line to its nearest atom, an H", "isotope": "17O", "quadrupole_coupling_size_MHz": 7.66, "highest_NQR_line_MHz": 2.28}, "O2": {"Vzz_1e21_V_per_m2": -13.1, "asymmetry": 0.34, "Vzz_axis": "at 86° to its shortest bond (to C)", "isotope": "17O", "quadrupole_coupling_size_MHz": 8.09, "highest_NQR_line_MHz": 2.37}, "O3": {"Vzz_1e21_V_per_m2": 12.5, "asymmetry": 0.13, "Vzz_axis": "at 45° to the line to its nearest atom, an H", "isotope": "17O", "quadrupole_coupling_size_MHz": 7.73, "highest_NQR_line_MHz": 2.31}, "O4": {"Vzz_1e21_V_per_m2": -12.9, "asymmetry": 0.34, "Vzz_axis": "at 87° to its shortest bond (to C)", "isotope": "17O", "quadrupole_coupling_size_MHz": 8.02, "highest_NQR_line_MHz": 2.35}}}, "ground_state": {"method": "r²SCAN+rVV10", "program": "dft", "energy_above_hull_meV_per_atom": 326, "magnetic_order": "none"}, "notes_on_the_results": {"notes": ["By Löwdin's projections, O2's p orbital along the axis of Vzz holds 1.80 electrons, and the two across it 1.49 each on average; O3's p orbital along the axis of Vzz holds 1.36 electrons, and the two across it 1.73 each on average; O4's p orbital along the axis of Vzz holds 1.80 electrons, and the two across it 1.49 each on average. These counts move charge from anions to cations, so they compare only between sites with like neighbours, and to about 0.03 electron. In our tests such counts followed large changes of a gradient, but not always those of about 10%.", "Where the asymmetry is near 1, Vzz's sign and axis say little.", "The remaining notes are on the crystal's structure and ground state.", "Its volume ends 5% smaller than in the measured structure from which it began. The calculation leaves out thermal and zero-point expansion."]}, "run_times": {"this_property": ["r²SCAN+rVV10 single point with electric field gradients (48 atoms, 90 k-points): 20 s on 16 vCPUs (Intel Xeon).", "r²SCAN+rVV10 single point (48 atoms, 90 k-points): 28 s on 16 vCPUs (Intel Xeon).", "Together these used 13 vCPU-minutes."]}}